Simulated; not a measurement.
{"formula": "TaPd3", "space_group": "I4/mmm", "property": "relaxed structure and ground state", "method": {"name": "rVV10", "program": "VASP 6.6.1", "in_general": "The crystal is relaxed with density functional theory in VASP, a plane-wave PAW code, using rVV10, a nonlocal van der Waals functional, with spin. DFT starts from a learned potential's guess (PET-MAD or PET-OMat) where that lies near the starting structure, and from the starting structure too where the guess goes far. A few collinear magnetic orders are tried wherever a moment survives, and the relaxation keeps the starting symmetry unless such an order lowers it. All this is at 0 K, for perfectly ordered crystals, without zero-point energy, spin–orbit coupling or a Hubbard U. VASP gives the energies, forces and stresses, and our own optimiser moves the atoms and the cell, with the stress corrected for the finite cutoff."}, "structure": {"cell": {"a": 3.957, "c": 8.13}, "sites": [["Ta", "2a", 0, 0, 0], ["Pd", "2b", 0, 0, 0.5], ["Pd", "4d", 0, 0.5, 0.25]], "relaxed_in": "rVV10", "starting_structure": "a measured one from the Crystallography Open Database", "before_relaxation": {"space_group": "I4/mmm", "cell": {"a": 3.88, "c": 7.978}, "sites": [["Ta", "2a", 0, 0, 0], ["Pd", "2b", 0, 0, 0.5], ["Pd", "4d", 0, 0.5, 0.25]]}}, "values": {"volume_Å3_per_atom": 15.91, "density_g_per_cm3": 13.05, "formation_energy_eV_per_atom": -0.457, "band_gap_eV": 0.0, "magnetic_order": "none"}, "measured": ["Measured at an unlisted temperature: a = 3.880 Å and c = 7.978 Å (Transactions of the Metallurgical Society of AIME 227, 1028, 1963; COD 1523443). The relaxed volume is 6.0% larger."], "notes_on_the_results": {"notes": ["Relaxed TaPd₃: space group I4/mmm, 4 atoms in the primitive cell, 15.91 Å³ per atom, 13.05 g/cm³", "Neighbours: Ta has 12 Pd (4 at 2.80 and 8 at 2.84 Å) [cuboctahedron]. Pd1 has 4 Ta at 2.80 Å and 8 Pd at 2.84 Å [cuboctahedron]. Pd2 has 8 Pd (4 at 2.80 and 4 at 2.84 Å) and 4 Ta at 2.84 Å [cuboctahedron]. The shortest Ta–Ta distance is 3.96 Å.", "Formation energy: −0.457 eV per atom, from bcc Ta (space group Im-3m) and fcc Pd (space group Fm-3m, ferromagnetic in rVV10, unlike the real metal).", "Magnetism: no moments. No lower state came from starting with parallel spins.", "Band gap (rVV10): none, so it is a metal. The density of states at the Fermi level, averaged over about 0.1 eV, is 0.37 per eV per atom."]}, "run_times": {"this_calculation": ["VASP, rVV10 single point, 3 runs (4 atoms, light settings): from 19 s (400 k-points) to 35 s (400 k-points, spin-polarised) on 16 vCPUs (Intel Xeon), summing to 83 s.", "The learned potential PET-OMat, finite-difference Hessian to precondition DFT's relaxation, 2 runs (4 atoms): 9 to 11 s each on 4 vCPUs (AMD EPYC).", "VASP, rVV10 relaxation, 2 runs (4 atoms, 3 steps): 1.7 min (400 k-points) and 3.3 min (2,025 k-points) on 16 vCPUs (Intel Xeon).", "VASP, rVV10 single point with band energies (4 atoms, 800 k-points, bands at 153 k-points): 64 s on 16 vCPUs (AMD EPYC).", "Together these used 2.0 vCPU-hours."]}}